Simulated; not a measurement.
{"formula": "CsBeP", "space_group": "P4/nmm", "property": "plasma frequency and Fermi velocity", "method": {"name": "r²SCAN+rVV10", "program": "The DFT code and BoltzTraP2 26.3.1", "known_error": "In our tests on 28 metals, its plasma frequencies missed the measured ones by 13% in the median and were mostly too high, most of all in the magnets Fe and FeSn, at 1.7 and 2.6 times the measured."}, "notes": ["BoltzTraP2 interpolated the bands from 1881 irreducible k-points. The sums over the Fermi surface are at 300 K, without spin–orbit coupling. The plasma frequency is Drude's, unscreened. All electrons are taken to have one mean free path λ, which isn't calculated. Correlations that make electrons heavier are left out."], "caution": "The crystal's structure or ground state is in some doubt; see the notes after the results.", "structure": {"origin_choice": 2, "cell": {"a": 3.824, "c": 12.434}, "sites": [["Cs", "2c", 0.25, 0.25, 0.2602], ["Be", "2a", 0.75, 0.25, 0], ["P", "2c", 0.25, 0.25, 0.9022]], "relaxed_in": "r²SCAN+rVV10", "starting_structure": "a calculated one, made by putting other elements into a structure from the Materials Project or the Crystallography Open Database and relaxing it with the learned potential PET-OMat"}, "values": {"plasma_frequency_eV": 1.17, "rms_fermi_velocity_1e5_m_per_s": 2.18, "resistivity_times_mean_free_path_1e-16_ohm_m2": 89.0, "lowest_plasma_frequency_eV": 0.69, "highest_plasma_frequency_eV": 1.35, "resistivity_times_mean_free_path_along_best_axis_1e-16_ohm_m2": 73.1, "resistivity_times_mean_free_path_along_worst_axis_1e-16_ohm_m2": 158}, "ground_state": {"method": "r²SCAN+rVV10", "program": "dft", "energy_above_hull_meV_per_atom": 157, "magnetic_order": "none"}, "notes_on_the_results": {"notes": ["The plasma frequency is 1.35 eV in the ab plane and 0.69 along c, with a root mean square of 1.17. On their own k-mesh, these sums have 0.34 states per eV and atom at the Fermi level.", "The resistivity times λ is 73.1 × 10⁻¹⁶ Ω m² in the ab plane and 158 along c, with a harmonic mean of 89.0.", "The remaining notes are on the crystal's structure and ground state.", "The crystal lies 157 meV per atom above another structure of this formula, one from OQMD in space group C2/m."]}, "run_times": {"this_property": ["r²SCAN+rVV10 single point with band energies (6 atoms, 256 k-points, bands at 56 k-points): 24 s on 4 vCPUs (Intel Xeon).", "r²SCAN+rVV10 single point with band energies, 8 runs (6 atoms, 256 k-points): from 4 s (bands at 300 k-points) to 18 s (bands at 1,881 k-points) on 16 vCPUs (Intel Xeon), summing to 79 s.", "BoltzTraP2, band interpolation and Boltzmann transport, 5 runs (6 atoms, 3 bands): from 2 s (56 irreducible k-points) to 21 s (1,881 irreducible k-points) on 4 vCPUs (Intel Xeon), summing to 32 s.", "Together these used 25 vCPU-minutes."]}}